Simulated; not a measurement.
{"formula": "NdCr4Al8", "space_group": "I4/mmm", "property": "Bader charges", "method": {"name": "r²SCAN, with Bader's analysis of the density", "program": "our DFT code", "known_error": "In our tests on ten compounds of lanthanides with 4f in the core, our DFT code's charge on the lanthanide was 0.03 to 0.08 e higher than VASP's, and no other element's differed by more."}, "notes": ["Sites are numbered by element in the order of the structure's list, and are given only where an element's atoms differ by 0.05 e or more.", "A Bader charge is not an oxidation state: in a salt it's usually smaller, and in an alloy it also counts how the atoms share the space.", "Our own script averages the atoms' charges, and gives any maximum of the density on a bond between two like atoms of a non-metal or metalloid to those atoms.", "Electrons between the atoms, as in an electride, count as an atom's unless the density has a maximum there.", "The remaining notes are on the crystal's structure and ground state.", "Nd is calculated as trivalent, with its 4f electrons held in the core, so their moment and levels are left out. Its PAW file is pslibrary's, regenerated with an added f projector that was set by agreement with VASP.", "r²SCAN puts the magnetic metals Cr, Fe and Co too low in energy beside many of their compounds, so one that has been made can seem unstable, most of all where that element is among its competing phases.", "r²SCAN can give a metal moments that are too large, or that the real one lacks, and can choose the wrong order."], "structure": {"cell": {"a": 9.092, "c": 5.212}, "sites": [["Nd", "2a", 0, 0, 0], ["Cr", "8f", 0.25, 0.25, 0.25], ["Al", "8i", 0.3505, 0, 0], ["Al", "8j", 0.2724, 0.5, 0]], "relaxed_in": "r²SCAN", "starting_structure": "a calculated one from the Materials Project"}, "values": {"mean_charges_e": {"Nd": 1.36, "Cr": -0.42, "Al": 0.04}, "charges_of_unlike_sites_e": {"Al1": 0.11, "Al2": -0.03}, "mean_basin_volumes_Å3": {"Nd": 20.1, "Cr": 16.6, "Al": 16.1}}, "ground_state": {"method": "r²SCAN", "program": "our DFT code", "energy_above_hull_meV_per_atom": 4, "magnetic_order_without_4f_moments": "antiferromagnetic"}, "run_times": {"this_property": ["Our DFT code, r²SCAN single point with Bader charges (26 atoms, 250 k-points, spin-polarised): 55 s on 16 vCPUs (AMD EPYC)."]}}